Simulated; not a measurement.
{"subject": "Diffusion of one Cl adatom on bare RuAl(110)", "series": ["Adatoms on bare RuAl(110), in which the adatom changes", "Cl adatoms on bare faces of compounds and semiconductors, in which the substrate changes"], "substrate": "The cell has Al₃₂Ru₃₂ and one adatom, in 11.91 × 10.31 Å at 125°, and is 21.8 Å high. The slab was cut from the bulk crystal, with 4 atomic layers. The lowest 2 are held at the bulk's places. Its lattice constants are r²SCAN+rVV10's. In r²SCAN+rVV10 this slab is slightly lower with weak magnetic moments, which may be an artefact of the functional. The clean slab was relaxed in each semilocal method, also from one random shake, which found nothing lower by over 0.02 eV.", "method": {"rev-vdW-DF2": "Plane-wave PAW in the DFT code, with a cutoff of 420 eV (the middle of a smooth one), 3 × 3 k-points centred on Γ, Gaussian smearing of 0.15 eV extrapolated to zero, and a dipole correction. Sites and saddles were run without spin, unless a test of each found a lower magnetic state. Each site and saddle is converged to 0.03 eV/Å on DFT's own forces, and each saddle's DFT curvature along its path is negative or nearly zero, unless a doubt says otherwise. Forces had an SCF tolerance of 1e-6 eV an atom, which is looser than the default. Each energy had the default, and the program's search for lower electronic states. In a magnetic slab that search keeps the order of the slab's moments.", "r²SCAN+rVV10": "Converged in the same way in the same cell, with a cutoff of 450 eV. Its points began at rev-vdW-DF2's, and it had no search of its own for other sites or paths.", "RPBE": "Converged in the same way in the same cell, with a cutoff of 420 eV. rev-vdW-DF2's points didn't give its barriers, so it had a search of its own, from those paths.", "search": "The learned potential PET-MAD-S v1.6.0, corrected to this case's 22 rev-vdW-DF2 points, proposed the structures. From 9 unlike places it found 4 sites and traced 6 paths between sites. Exchange with the surface's atoms isn't covered. Every energy here is DFT's, but which sites a saddle joins, and the stability of each point in other directions, rest on that corrected potential.", "left_out": "The energies have no zero-point or thermal part, and no spin–orbit coupling. The cell is neutral, and the surface has no defects but those named."}, "known_errors": ["Against 87 measured barriers on flat faces, mostly of metals, r²SCAN+rVV10's median error is 26% (0.08 eV), more often too high than too low, which misses our mark of 20%. Between cases that share an adatom or a substrate and differ by over 0.1 eV, it has the right order in 169 of 186 pairs, with a mean error of 47% of the mean difference. The measurements have errors too, and those of different laboratories sometimes differ severalfold. Only 9 of them aren't on metals (Ge(001), Si(001), TiO2(110), graphene), and there the median error is 31% (0.09 eV), or 26% in PBEsol.", "Against 26 measured adsorption energies of metal atoms, nearly all on metals, r²SCAN+rVV10's median error is 26% (0.53 eV; always guessing the measured median gives 15%), and it binds too strongly in 21. That misses our mark of 10%.", "A harder search from other starts, begun on another potential, was made for 19 random cases of this sort (4 slower ones, on the less symmetric faces above all, had not ended, and may do worse). It changed 1 of 18 barriers by over 0.03 eV (+0.12 eV), and 3 more had a value in only one of the searches. Rearranged structures are only met by chance, and it met one over 0.1 eV below the usual search's lowest in 4 of those cases. In one its lowest site was 0.1 eV (3%) lower.", "Thicker or wider slabs of this sort weren't tried with an adatom."], "meanings": "An adsorption energy is from the clean slab and the free atom, and is negative where the atom binds. A barrier for hopping is the highest saddle on the lowest route that was found from the adatom's lowest site to a copy of it, less that site's energy. A structure counts as rearranged, and not as a site, if an atom of the slab has left its place, or if the adatom lies over 2 Å below where it would touch the slab from above (by covalent radii).", "doubts": ["Some of these results are doubtful; see the notes after them."], "energies_eV": {"barrier for hopping, in the easiest direction": {"rev-vdW-DF2": 0.216, "r²SCAN+rVV10": 0.262, "RPBE": 0.2}, "adsorption energy": {"rev-vdW-DF2": -3.698, "r²SCAN+rVV10": -3.801, "RPBE": -3.167}}, "agreement_between_methods": ["The barrier for hopping spans 0.062 eV among these 3 methods, or 27% of their mean size.", "The adsorption energy spans 0.634 eV among these 3 methods, or 18% of their mean size.", "They agree on the sign of each energy that more than one of them gives."], "rates_per_second": {"about": "At 25, 100, 250 and 400 °C, for crossing one copy of that saddle from the site that its barrier counts from, by transition-state theory with no tunnelling or recrossing. Every method takes rev-vdW-DF2's prefactors, which treat the adatom alone, on a held slab, as a quantum harmonic oscillator. The prefactors haven't been checked against measurements, and an error of 0.1 eV in a barrier changes a rate 49-fold at 25 °C and 5.6-fold at 400 °C.", "hopping, in the easiest direction": {"prefactor": "2.8e12, 2.8e12, 2.8e12, 2.8e12 (from vibrations of 2.5, 4.3 and 6.5 THz at the site, and 3.6 and 6.8 THz across the saddle)", "rev-vdW-DF2": "6.3e8, 3.4e9, 2.3e10, 6.8e10", "r²SCAN+rVV10": "1.1e8, 8.2e8, 8.4e9, 3.1e10", "RPBE": "1.2e9, 5.6e9, 3.3e10, 9.0e10", "fastest_over_slowest": "11, 6.9, 4, 2.9"}}, "routes_in_rev-vdW-DF2": {"barrier for hopping, in the easiest direction": "Routes of this height span the whole plane. On the corrected potential one of them has 2 moves, of 1.8 and 1.8 Å, and advances by (3.0, 0.0) Å."}, "sites_and_saddles_in_rev-vdW-DF2": {"lowest site": {"nearest_neighbours_A": "1 Al at 2.47, 2 Ru at 2.49", "height_over_the_clean_slab's_outermost_atom_A": 1.93, "most_displaced_atom_of_the_slab": "Al, by 0.10 Å", "adatom's_Bader_charge_e": -0.6, "adatom's_Hirshfeld_moment_muB": 0.0, "change_in_the_work_function_eV": 0.09, "atoms_around_the_adatom_A": "Cl 0.00 0.00 0.00; Al 0.00 1.53 -1.94; Ru -1.48 -0.69 -1.88; Ru 1.48 -0.69 -1.88; Al 0.00 -2.83 -1.98; Al 2.96 1.44 -1.92; Al -2.96 1.44 -1.92; Al 0.00 -0.68 -4.02"}, "saddle of the hop": {"energy_over_the_lowest_site_eV": 0.216, "nearest_neighbours_A": "1 Al at 2.37, 1 Ru at 2.50", "height_over_the_clean_slab's_outermost_atom_A": 2.04, "most_displaced_atom_of_the_slab": "Al, by 0.09 Å", "adatom's_Bader_charge_e": -0.68, "adatom's_Hirshfeld_moment_muB": 0.0, "change_in_the_work_function_eV": 0.17, "adatom's_rough_share_of_the_motion_along_the_path": 0.97, "atoms_around_the_adatom_A": "Cl 0.00 0.00 0.00; Al -0.91 0.88 -2.00; Ru 0.56 -1.34 -2.03; Al 2.09 0.81 -2.06; Ru -2.36 -1.32 -2.09; Ru 0.60 2.98 -2.10; Al -0.89 -3.45 -2.07"}, "other site 1": {"energy_over_the_lowest_site_eV": 0.008, "nearest_neighbours_A": "2 Ru at 2.43", "height_over_the_clean_slab's_outermost_atom_A": 2.03, "most_displaced_atom_of_the_slab": "Ru, by 0.13 Å", "adatom's_Bader_charge_e": -0.5, "adatom's_Hirshfeld_moment_muB": 0.0, "change_in_the_work_function_eV": 0.15, "atoms_around_the_adatom_A": "Cl 0.00 0.00 0.00; Ru -1.47 -0.06 -1.94; Ru 1.47 -0.06 -1.94; Al 0.00 2.11 -2.08; Al 0.00 -2.22 -2.09; Al 0.00 -0.06 -4.10; Al -2.96 2.05 -2.02; Al 2.96 2.05 -2.02; Al -2.96 -2.16 -2.02; Al 2.96 -2.16 -2.02"}, "other site 2": {"energy_over_the_lowest_site_eV": 0.183, "nearest_neighbours_A": "2 Al at 2.51, 1 Ru at 2.55", "height_over_the_clean_slab's_outermost_atom_A": 1.93, "most_displaced_atom_of_the_slab": "Ru, by 0.07 Å", "adatom's_Bader_charge_e": -0.72, "adatom's_Hirshfeld_moment_muB": 0.0, "change_in_the_work_function_eV": 0.09, "atoms_around_the_adatom_A": "Cl 0.00 0.00 0.00; Al -1.51 -0.51 -1.94; Al 1.51 -0.51 -1.94; Ru 0.00 1.66 -1.94; Ru 0.00 -2.65 -1.99; Ru -2.98 1.61 -1.99; Ru 2.98 1.61 -1.99; Ru 0.00 -0.48 -4.03"}}, "in_the_other_searches": {"RPBE": {"lowest site": {"nearest_neighbours_A": "2 Ru at 2.46", "size_of_the_adatom's_moment_muB": 0.0}, "saddle of the easiest hop": {"nearest_neighbours_A": "1 Al at 2.42, 1 Ru at 2.53", "size_of_the_adatom's_moment_muB": 0.0}}}, "clean_surface": {"work_function_eV": {"rev-vdW-DF2": 4.91, "r²SCAN+rVV10": 4.83, "RPBE": 4.59}, "top_layer's_d_band_centre_from_the_Fermi_level_eV": {"rev-vdW-DF2": {"Ru": -0.86}}, "largest_Hirshfeld_moment_of_an_atom_muB": {"rev-vdW-DF2": 0.0, "r²SCAN+rVV10": 0.32, "RPBE": 0.0}}, "free_atom": {"moment_muB": {"rev-vdW-DF2": 1.0, "r²SCAN+rVV10": 1.0, "RPBE": 1.0}}, "notes_on_the_results": {"doubts": ["For the saddle of the hop, other site 1 and other site 2, the program warned in r²SCAN+rVV10 that a lower magnetic order may exist.", "For the lowest site and other site 1, the program warned in r²SCAN+rVV10 that it couldn't confirm the electronic state as the lowest.", "The clean slab is magnetic in r²SCAN+rVV10 (up to 0.32 μB on an atom), but not in rev-vdW-DF2 and RPBE. That magnetism may be an error of the functional, which its values then carry."]}, "run_times": ["r²SCAN+rVV10 relaxation of a clean slab (64 atoms): 1,254 s on 16 vCPUs (AMD EPYC).", "rev-vdW-DF2 relaxation of a clean slab, 2 runs (64 atoms): 90 to 283 s each on 16 vCPUs (AMD EPYC).", "search for sites and paths on the learned potential PET-MAD-S v1.6.0 (65 atoms): 139 s on 8 vCPUs (AMD EPYC).", "rev-vdW-DF2 single points that steer the search in the DFT code, 4 runs (65 atoms): 12 to 19 s each on one H100.", "search for sites and paths on the learned potential PET-MAD-S v1.6.0, corrected to the DFT points so far, 6 runs (65 atoms): 114 to 225 s each on 8 vCPUs (AMD EPYC, Intel Xeon).", "rev-vdW-DF2 points that settle a minimum, and its search for lower states, in the DFT code, 3 runs (65 atoms): 30 to 40 s each on one H100.", "rev-vdW-DF2 points that settle a saddle, and its search for lower states, in the DFT code, 2 runs (65 atoms): 39 to 47 s each on one H100.", "rev-vdW-DF2 single point of a clean slab, with the search for lower states, in the DFT code (64 atoms): 183 s on 16 vCPUs (AMD EPYC).", "rev-vdW-DF2 states of a free atom in the DFT code (1 atoms): 169 s on 8 vCPUs (AMD EPYC 9755).", "rev-vdW-DF2 single points for the adatom's vibrations in the DFT code, 2 runs (65 atoms): 20 to 25 s each on one H100.", "r²SCAN+rVV10 single point of a clean slab, with the search for lower states, in the DFT code (64 atoms): 363 s on 16 vCPUs (AMD EPYC).", "r²SCAN+rVV10 states of a free atom in the DFT code (1 atoms): 175 s on 8 vCPUs (AMD EPYC).", "r²SCAN+rVV10 points that settle a minimum, and its search for lower states, in the DFT code, 3 runs (65 atoms): 45 to 79 s each on one H100.", "r²SCAN+rVV10 points that settle a saddle, and its search for lower states, in the DFT code, 2 runs (65 atoms): 46 to 58 s each on one H100.", "RPBE relaxation of a clean slab, 2 runs (64 atoms): 79 to 199 s each on 16 vCPUs (AMD EPYC).", "RPBE single point of a clean slab, with the search for lower states, in the DFT code (64 atoms): 186 s on 16 vCPUs (AMD EPYC).", "RPBE states of a free atom in the DFT code (1 atoms): 31 s on 8 vCPUs (AMD EPYC).", "RPBE points that settle a minimum, and its search for lower states, in the DFT code, 3 runs (65 atoms): 27 to 37 s each on one H100.", "RPBE points that settle a saddle, and its search for lower states, in the DFT code, 2 runs (65 atoms): 27 to 29 s each on one H100.", "RPBE single points that steer the search in the DFT code (65 atoms): 15 s on one H100."]}